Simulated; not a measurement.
{"formula": "MnNiCuAl", "space_group": "F-43m", "property": "magnetic moments under pressure", "method": {"name": "r²SCAN, from cells of slightly less and more volume with the shape and atoms relaxed, at 0 K", "program": "dft", "known_error": "In our tests of r²SCAN on three strongly magnetic metals, the net moment's fall with pressure was within 12% of the measured one in two of them, but three times too small in YFe₂, and in 29 crystals whose d ln m/d ln V was 1 or more, another meta-GGA found no magnetic order in half, and typically differed by a factor of two in the rest."}, "notes": ["The remaining notes are on the crystal's structure and ground state.", "r²SCAN can give a metal moments that are too large, or that the real one lacks, and can choose the wrong order."], "values": {"log_moment_slope_with_log_volume": 0.46, "hydrostatic_bulk_modulus_GPa": 147}, "structure": {"cell": {"a": 5.831}, "sites": [["Mn", "4a", 0, 0, 0], ["Ni", "4c", 0.25, 0.25, 0.25], ["Cu", "4d", 0.75, 0.75, 0.75], ["Al", "4b", 0.5, 0.5, 0.5]], "relaxed_in": "r²SCAN", "starting_structure": "a calculated one from the Open Quantum Materials Database"}, "ground_state": {"method": "r²SCAN", "program": "dft", "energy_above_hull_meV_per_atom": 32, "magnetic_order": "ferromagnetic"}, "notes_on_the_results": {"notes": ["With 2% less and more volume (steps of 0.02 in ln V), and the shape and atoms relaxed, in the same magnetic order, the pressure changes by +3.07 and −2.81 GPa, which is a bulk modulus of 147 GPa.", "The integral of the spin density's size, which is 1.16 μB per atom, changes by −0.96% when squeezed and by +0.89% when stretched, so d ln m/d ln V is 0.46. The net moment changes by −0.043 and +0.038 μB per formula unit."]}, "run_times": {"this_property": ["r²SCAN relaxation in a fixed cell, 3 runs (4 atoms, 16×16×16 k-mesh, spin-polarised, 1 step): 5 to 7 s each on 16 vCPUs (AMD EPYC), summing to 18 s."]}}